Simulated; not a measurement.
{"series": "A stack of MoSe₂, WSe₂ and MoSe₂, from the bottom", "what_changes": "the stacking", "about": "These values are gathered from the members' own records, and the series may have further members that aren't given here. A pair of members is compared in the methods that have both. The methods disagree on it if two put it in opposite orders, each by more than any stated margin, and it's otherwise too close to tell if one is within that margin. Signs are counted likewise. A percentage is null where the mean size is within the margin. Agreement between methods doesn't show that they're right.", "quantities": [{"quantity": "the potential's step, in mV", "methods_and_checks": ["Plane-wave PAW DFT in VASP, for free-standing layers with static nuclei, each in its method's own structure. Any values in HSE06 or the RPA are instead single points on the r²SCAN+rVV10 structures. Each layer's type of structure is assumed, and it may never have been made in that form. A stacking's letters are its planes' sites from the bottom, with capitals for the anions and a space between layers. A step is the electrostatic potential in the vacuum above less that below. r²SCAN+rVV10's steps are 10% off measured ones in bilayers and 20% in thicker stacks, for BN and dichalcogenides. It puts MoS₂'s above those of WS₂, MoSe₂ and WSe₂, where the one study of all four puts it lowest. Binding energies and gaps weren't checked against measurements. "], "members": [{"member": "MoSe₂, WSe₂ and MoSe₂, as AbA BaB AbA", "r²SCAN+rVV10": 0.0, "LDA": 0.0, "HSE06-D3(BJ)": 0.0}, {"member": "MoSe₂, WSe₂ and MoSe₂, as AbA BcB AbA", "r²SCAN+rVV10": 0.0, "LDA": 0.0, "HSE06-D3(BJ)": 0.0}, {"member": "MoSe₂, WSe₂ and MoSe₂, as AbA BcB CaC", "r²SCAN+rVV10": -96.2, "LDA": -134.8, "HSE06-D3(BJ)": -91.4}, {"member": "MoSe₂, WSe₂ and MoSe₂, as AbA BcB CbC", "r²SCAN+rVV10": -47.9, "LDA": -66.8, "HSE06-D3(BJ)": -45.6}, {"member": "MoSe₂, WSe₂ and MoSe₂, as AbA CaC AbA", "r²SCAN+rVV10": 0.0, "LDA": 0.0, "HSE06-D3(BJ)": 0.0}, {"member": "MoSe₂, WSe₂ and MoSe₂, as AbA CaC AcA", "r²SCAN+rVV10": 48.4, "LDA": 66.9, "HSE06-D3(BJ)": 45.8}], "agreement": {"margin": 2.0, "all methods": {"on_each_member's_sign": {"agree": 3, "disagree": 0, "too_close_to_tell": 3}, "on_each_pair's_order": {"agree": 12, "disagree": 0, "too_close_to_tell": 3}}, "LDA against r²SCAN+rVV10": {"on_each_member's_sign": {"agree": 3, "disagree": 0, "too_close_to_tell": 3}, "on_each_pair's_order": {"agree": 12, "disagree": 0, "too_close_to_tell": 3}, "mean_difference": -6.5, "mean_absolute_difference_as_percent_of_the_mean_size": 39.5, "mean_absolute_difference_in_changes_between_members_as_percent_of_their_mean_size": 39.5}, "HSE06-D3(BJ) against r²SCAN+rVV10": {"on_each_member's_sign": {"agree": 3, "disagree": 0, "too_close_to_tell": 3}, "on_each_pair's_order": {"agree": 12, "disagree": 0, "too_close_to_tell": 3}, "mean_difference": 0.75, "mean_absolute_difference_as_percent_of_the_mean_size": 5.0, "mean_absolute_difference_in_changes_between_members_as_percent_of_their_mean_size": 5.1}}}, {"quantity": "the binding energy per interface, in meV/Å²"}, {"quantity": "the gap, in eV", "methods_and_checks": ["Plane-wave PAW DFT in VASP, for free-standing layers with static nuclei, each in its method's own structure. Any values in HSE06 or the RPA are instead single points on the r²SCAN+rVV10 structures. Each layer's type of structure is assumed, and it may never have been made in that form. A stacking's letters are its planes' sites from the bottom, with capitals for the anions and a space between layers. A step is the electrostatic potential in the vacuum above less that below. r²SCAN+rVV10's steps are 10% off measured ones in bilayers and 20% in thicker stacks, for BN and dichalcogenides. It puts MoS₂'s above those of WS₂, MoSe₂ and WSe₂, where the one study of all four puts it lowest. Binding energies and gaps weren't checked against measurements. "], "members": [{"member": "MoSe₂, WSe₂ and MoSe₂, as AbA BaB AbA", "r²SCAN+rVV10": 1.2, "LDA": 0.951, "HSE06": 1.572}, {"member": "MoSe₂, WSe₂ and MoSe₂, as AbA BcB AbA", "r²SCAN+rVV10": 1.163, "LDA": 0.965, "HSE06": 1.538}, {"member": "MoSe₂, WSe₂ and MoSe₂, as AbA BcB CaC", "r²SCAN+rVV10": 1.145, "LDA": 0.966, "HSE06": 1.521}, {"member": "MoSe₂, WSe₂ and MoSe₂, as AbA BcB CbC", "r²SCAN+rVV10": 1.157, "LDA": 0.957, "HSE06": 1.532}, {"member": "MoSe₂, WSe₂ and MoSe₂, as AbA CaC AbA", "r²SCAN+rVV10": 1.218, "LDA": 0.999, "HSE06": 1.589}, {"member": "MoSe₂, WSe₂ and MoSe₂, as AbA CaC AcA", "r²SCAN+rVV10": 1.188, "LDA": 0.965, "HSE06": 1.561}], "agreement": {"margin": 0.01, "all methods": {"on_each_member's_sign": {"agree": 6, "disagree": 0}, "on_each_pair's_order": {"agree": 5, "disagree": 5, "too_close_to_tell": 5}}, "LDA against r²SCAN+rVV10": {"on_each_member's_sign": {"agree": 6, "disagree": 0}, "on_each_pair's_order": {"agree": 5, "disagree": 3, "too_close_to_tell": 7}, "mean_difference": -0.211, "mean_absolute_difference_as_percent_of_the_mean_size": 17.9, "mean_absolute_difference_in_changes_between_members_as_percent_of_their_mean_size": 85.5}, "HSE06 against r²SCAN+rVV10": {"on_each_member's_sign": {"agree": 6, "disagree": 0}, "on_each_pair's_order": {"agree": 14, "disagree": 0, "too_close_to_tell": 1}, "mean_difference": 0.374, "mean_absolute_difference_as_percent_of_the_mean_size": 31.7, "mean_absolute_difference_in_changes_between_members_as_percent_of_their_mean_size": 6.9}}}]}